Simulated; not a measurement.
{"formula": "TaCuGa", "space_group": "I4/mmm", "property": "orbital make-up of the electronic states", "method": {"name": "r²SCAN, with Löwdin's projections of the states", "program": "our DFT code", "known_error": "In our tests on 61 crystals, our DFT code and VASP agreed within 0.05 eV on a centre and 1 point on a share nine times in ten, but another choice of orbitals often changes a share by 10 to 60% of itself, and typically moves a centre by 0.1 eV, or by 0.3 for an early metal's d and 0.7 for a metal's p."}, "notes": ["Our DFT code projects the states on free atoms' orbitals, made orthogonal by Löwdin's method, and our own script averages over energy, so counts and shares are approximate.", "A shell's centre is the mean energy of the middle 80% of its filled states, over all its element's atoms, and its marks are the means around their 10% and 90% points. Its count includes its share of the bonds, so a formally empty shell has one too.", "Energies are from the Fermi level, and states are counted down to −12 eV, or −17 for Ta 5d, Ga 4s and Ga 4p. A shell may have gaps between its marks, so its centre is a mean and needn't be a level. Weight in a distant band can pull a mark far out, and the centre too.", "Densities of states are of both spins, and are converged to about 5%, except beside narrow peaks and in dips. Those at the Fermi level are averaged over about 0.1 eV, so beside a steep edge they take in its tail.", "The rest of the states lies in shells that aren't named, such as most elements' outer s, or in no orbital, as between the atoms. Most metals' empty p shells aren't projected on, so their neighbours' counts and shares take in part of that weight.", "These states are calculated without spin–orbit coupling, which would split Ta 5d."], "values": {"filled_shells": {"Ta 5d": {"electrons_per_atom": 4.1, "centre_eV": -2.16, "lower_mark_eV": -5.7, "upper_mark_eV": -0.5}, "Cu 3d": {"electrons_per_atom": 9.7, "centre_eV": -3.37, "lower_mark_eV": -4.5, "upper_mark_eV": -2.1}, "Ga 4s": {"electrons_per_atom": 1.1, "centre_eV": -7.42, "lower_mark_eV": -9.6, "upper_mark_eV": -3.1}, "Ga 4p": {"electrons_per_atom": 2.6, "centre_eV": -3.39, "lower_mark_eV": -6.9, "upper_mark_eV": -0.9}}, "states_at_the_fermi_level_per_eV_per_atom": 0.37, "mean_states_per_eV_per_atom_in_ranges_from_the_fermi_level": {"−1.5 to 0 eV": 0.64, "−0.3 to 0 eV": 0.39, "0 to 0.3 eV": 0.36, "0 to 1.5 eV": 0.27}, "shares_at_the_fermi_level_percent": {"Ta 5d": 67, "Ga 4p": 13, "Cu 3d": 9, "Ga 4s": 2, "the rest": 8}, "states_at_the_fermi_level_per_eV_per_atom_of_its_element": {"Ta 5d": 0.74, "Cu 3d": 0.1, "Ga 4s": 0.025, "Ga 4p": 0.14}}, "structure": {"cell": {"a": 3.626, "c": 13.337}, "sites": [["Ta", "4e", 0, 0, 0.1784], ["Cu", "4c", 0, 0.5, 0], ["Ga", "4e", 0, 0, 0.3755]], "relaxed_in": "r²SCAN", "starting_structure": "a calculated one from the Alexandria database"}, "ground_state": {"method": "r²SCAN", "program": "our DFT code", "energy_above_hull_meV_per_atom": 83, "magnetic_order": "none"}, "notes_on_the_results": {"notes": ["Within 1.5 eV of the Fermi level the density of states, per eV and atom and averaged over about 0.1 eV, is highest (0.94) at −1.30 eV. Within 1.5 eV of the Fermi level it is lowest (0.17) at +1.20 eV.", "The remaining notes are on the crystal's structure and ground state.", "The crystal lies 83 meV per atom above another structure of this formula, one from our own calculations in space group Cmcm."]}, "run_times": {"this_property": ["Our DFT code, r²SCAN single point with density of states (6 atoms, 10×10×10 k-mesh, 19×19×19 k-mesh for the density of states): 15 s on 16 vCPUs (Intel Xeon)."]}}